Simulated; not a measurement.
{"formula": "Sr6CaMn4O13", "space_group": "P2_1", "property": "relaxed structure and formation energy", "method": {"name": "r²SCAN+U (U = 1.7 eV on Mn)", "program": "dft", "known_error": "On oxides and halides with a U in our tests, it missed measured formation enthalpies by 0.03 eV per atom and volumes by 1% on average. Its competing phases and elements may have used any of our builds. Put on one zero, their energies agreed within 0.13 meV per atom in nine of ten, but about one magnetic run in fifty ended in another state."}, "notes": ["A learned potential took the relaxation's first steps, and DFT finished it. No distortion of lower symmetry was looked for, except any that an order of spins or orbitals brings, so the crystal may be unstable against one.", "The hull is built from a list of measured and predicted phases of these elements, in the same method. Most of those were relaxed by a learned potential and then loosely by DFT, which in a few left the potential's cell as it was.", "The energies of the metals with a U, and of O₂, F₂ and Cl₂, each have a shift that is fitted to measured formation enthalpies.", "A label such as Sr1 counts that element's sites, in the structure's order.", "The formation energy is relative to fcc Sr (ferromagnetic in r²SCAN, unlike the real metal; the moments lower that metal by about 8 meV per Sr atom), fcc Ca, Mn's fitted energy and O₂'s fitted energy.", "In our tests on oxides, the gap in r²SCAN with a U missed measured ones by 0.5 eV on average, and was about as often too wide as too narrow.", "r²SCAN+U can choose the wrong magnetic order, or give one to a crystal that really has none."], "caution": "Some of these results are doubtful; see the notes after them.", "values": {"formation_energy_eV_per_atom": -2.73, "energy_above_hull_meV_per_atom": 24, "band_gap_eV": 2.42, "gap_is_direct": true, "least_direct_gap_eV": 2.42, "density_g_per_cm3": 4.98, "volume_Å3_per_atom": 13.79, "magnetic_order": "antiferromagnetic", "kind_of_order_is_decided_in_this_method": true, "net_moment_μB_per_formula_unit": 0.0, "dimensions_of_bonding": 3, "is_polar": true, "nearest_neighbours_Å": {"Mn–O": 1.85, "Ca–O": 2.33, "Sr–O": 2.4}, "neighbours": {"Sr1": "8 O at 2.49 to 2.73 Å [SrO₈ cube]", "Sr2 and Sr3": "9 O at 2.40 to 2.93 Å", "Sr4 and Sr5": "9 O at 2.51 to 3.08 Å", "Sr6": "7 O at 2.40 to 2.74 Å", "Ca": "7 O at 2.33 to 2.59 Å", "Mn1, Mn2, Mn3 and Mn4": "5 O at 1.85 to 2.18 Å [MnO₅ square pyramid]", "O1": "2 Mn at 1.88 Å (179° apart) and 4 Sr at 2.68 to 2.74 Å", "O2, O3 and O6": "2 Mn at 1.94 to 2.08 Å (78 to 79° apart) and 4 Sr at 2.49 to 2.81 Å", "O4": "1 Mn at 1.85 Å and 5 Sr at 2.40 to 2.81 Å", "O5, O10 and O13": "1 Mn at 1.86 to 1.87 Å, 1 Ca at 2.33 to 2.59 Å and 4 Sr at 2.42 to 2.97 Å", "O7 and O9": "2 Mn at 1.95 to 2.14 Å (76 to 79° apart), 1 Ca at 2.47 to 2.48 Å and 3 Sr at 2.54 to 2.83 Å", "O8": "2 Mn at 1.94 and 2.18 Å (76° apart) and 4 Sr at 2.51 to 2.76 Å", "O11": "1 Mn at 1.85 Å, 1 Ca at 2.38 Å and 4 Sr (2 at 2.41 to 2.60 and 2 at 2.93 to 3.02 Å)", "O12": "1 Mn at 1.86 Å, 4 Sr (3 at 2.40 to 2.74 and 1 at 3.08 Å) and 1 Ca at 2.52 Å"}, "shortest_distances_of_other_pairs_Å": {"Mn–Mn": 2.52, "Ca–Mn": 3.1, "Sr–Mn": 3.13, "Sr–Sr": 3.41, "Sr–Ca": 3.43}, "lowest_mixture_of_other_formulas": [{"formula": "Sr4Mn2O7", "space_group": "P2_1/c", "share_of_atoms": 0.542, "formation_energy_eV_per_atom": -2.769, "structure_is_by_analogy": true}, {"formula": "Sr2Mn2O5", "space_group": "Pbam", "share_of_atoms": 0.375, "formation_energy_eV_per_atom": -2.611, "structure_is_from": "the Materials Project"}, {"formula": "CaO", "space_group": "Fm-3m", "share_of_atoms": 0.083, "formation_energy_eV_per_atom": -3.293, "structure_is_from": "the Materials Project"}], "energy_above_that_mixture_meV_per_atom": 24}, "structure": {"cell": {"a": 6.817, "b": 9.744, "c": 9.989, "beta": 93.94}, "sites": [["Sr", "2a", 0.002, 0, 0.2502], ["Sr", "2a", 0.1619, 0.8598, 0.551], ["Sr", "2a", 0.1642, 0.6413, 0.054], ["Sr", "2a", 0.3339, 0.988, 0.9127], ["Sr", "2a", 0.3369, 0.514, 0.4147], ["Sr", "2a", 0.4925, 0.6758, 0.786], ["Ca", "2a", 0.4946, 0.8207, 0.2912], ["Mn", "2a", 0.0738, 0.1683, 0.676], ["Mn", "2a", 0.078, 0.3346, 0.1726], ["Mn", "2a", 0.272, 0.3209, 0.9654], ["Mn", "2a", 0.2725, 0.1759, 0.4722], ["O", "2a", -0.0006, 0.0013, 0.7512], ["O", "2a", 0.0063, 0.1079, 0.4786], ["O", "2a", 0.0077, 0.3928, 0.9759], ["O", "2a", 0.1599, 0.7532, 0.795], ["O", "2a", 0.1694, 0.7483, 0.2952], ["O", "2a", 0.1758, 0.1713, 0.082], ["O", "2a", 0.1779, 0.3291, 0.585], ["O", "2a", 0.3416, 0.4087, 0.1638], ["O", "2a", 0.3408, 0.0967, 0.6698], ["O", "2a", 0.3525, 0.0229, 0.376], ["O", "2a", 0.3501, 0.4653, 0.8611], ["O", "2a", 0.4941, 0.7271, 0.0561], ["O", "2a", 0.4918, 0.769, 0.5452]], "relaxed_in": "r²SCAN+U (U = 1.7 eV on Mn)", "before_relaxation": {"source": "a calculated one from the Materials Project", "space_group": "P2_1", "cell": {"a": 6.902, "b": 9.912, "c": 10.198, "beta": 94.03}, "sites": [["Sr", "2a", 0.0009, 0, 0.2498], ["Sr", "2a", 0.1632, 0.8603, 0.5508], ["Sr", "2a", 0.1641, 0.6421, 0.0543], ["Sr", "2a", 0.3364, 0.99, 0.9098], ["Sr", "2a", 0.3378, 0.5133, 0.4108], ["Sr", "2a", 0.4932, 0.6759, 0.787], ["Ca", "2a", 0.4938, 0.8231, 0.2893], ["Mn", "2a", 0.0726, 0.1689, 0.6741], ["Mn", "2a", 0.0744, 0.3352, 0.1727], ["Mn", "2a", 0.2743, 0.3233, 0.9671], ["Mn", "2a", 0.2751, 0.1759, 0.471], ["O", "2a", 0.001, 0.0015, 0.75], ["O", "2a", 0.0073, 0.1075, 0.4756], ["O", "2a", 0.0072, 0.3947, 0.9745], ["O", "2a", 0.1629, 0.7533, 0.7925], ["O", "2a", 0.1717, 0.7488, 0.2935], ["O", "2a", 0.1752, 0.1727, 0.0806], ["O", "2a", 0.1788, 0.3291, 0.584], ["O", "2a", 0.3408, 0.4093, 0.1671], ["O", "2a", 0.3425, 0.0978, 0.6704], ["O", "2a", 0.352, 0.0237, 0.3711], ["O", "2a", 0.352, 0.4681, 0.8626], ["O", "2a", 0.4921, 0.7284, 0.0563], ["O", "2a", 0.4916, 0.7722, 0.549]]}}, "notes_on_the_results": {"notes": ["Through its 7 to 9 O, each Sr shares faces with 2 to 6 Sr, 0 to 2 Ca and 0 to 3 Mn, edges with 1 to 6 Sr, 0 to 2 Ca and 2 to 4 Mn, and corners with 3 to 7 Sr, 0 to 2 Ca and 1 to 4 Mn. Through its 7 O, Ca shares faces with 3 Sr and 1 Mn, edges with 6 Sr and 2 Mn, and corners with 5 Sr and 2 Mn. Through its 5 O, each Mn shares faces with 2 to 3 Sr, 0 to 1 Ca and 1 Mn, edges with 3 to 4 Sr and 0 to 1 Ca, and corners with 3 to 5 Sr, 0 to 1 Ca and 0 to 1 Mn (Mn–O–Mn 179°).", "No other structure of this formula was found to lie lower.", "Occupations of the d shells' natural orbitals, out of 1 for each spin, with U = 1.7 eV on Mn: Mn1, majority 1.00, 0.99 × 2, 0.93, 0.46 and minority 0.28, 0.18, 0.12, 0.11, 0.09; Mn2, majority 1.00, 0.99 × 2, 0.93, 0.46 and minority 0.28, 0.18, 0.12, 0.11, 0.09; Mn3, majority 1.00, 0.99 × 2, 0.94, 0.48 and minority 0.29, 0.16, 0.12, 0.11, 0.09; Mn4, majority 1.00, 0.99 × 2, 0.94, 0.48 and minority 0.29, 0.16, 0.12, 0.11, 0.09.", "The electrons with a U may settle in several states, and this is the lowest that a search found in this cell.", "The band gap is direct, at the zone-boundary point k = (0.5, 0.5, 0). The conduction bands are as low at the zone-boundary point k = (0.5, 0, 0), to within 0.01 eV. Here k is in the reciprocal axes of the conventional cell."]}, "run_times": {"relaxation_and_ground_state": ["The learned potential PET-OMat, first guess at the structure, which DFT may not use (48 atoms): 11 s on 4 vCPUs (Intel Xeon).", "r²SCAN+U single point, 65 runs (spin-polarised): from 17 s (48 atoms, 12 k-points, light settings) to 2.2 min (48 atoms, 60 k-points) on 16 vCPUs, summing to 29 min.", "r²SCAN+U search for the lowest filling of the orbitals (48 atoms, 4 k-points, spin-polarised, light settings): 6.4 min on 4 vCPUs (AMD EPYC).", "r²SCAN+U search for the lowest filling of the orbitals (48 atoms, 6 k-points, spin-polarised, light settings): 30 s on 16 vCPUs (AMD EPYC).", "r²SCAN+U relaxation, 3 runs (48 atoms, 16 k-points, spin-polarised, 5 steps): 49 to 54 s each on 16 vCPUs (AMD EPYC), summing to 2.6 min.", "r²SCAN+U single point with band energies, 2 runs (48 atoms, 60 k-points, spin-polarised): 2.9 min (bands at 46 k-points) and 3.6 min (bands at 95 k-points) on 16 vCPUs (AMD EPYC).", "Together these used 11 vCPU-hours."]}}